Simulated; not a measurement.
{"what": "Modifying a surface, as before an etch: added S, on bare Ru(10-10)", "coverage": "8 S atoms in the cell, which is 8.7 per nm², or 1 for each (1×1) cell of the unreconstructed face", "series": "The coverage changes, through 1, 2, 4, 6, 8, 12 and 16 in the cell.", "method": "Plane-wave PAW DFT in our DFT code, with a smooth cutoff centred on 570 eV, a shifted 3×4 mesh, a dipole correction, and Gaussian smearing of 0.2 eV, extrapolated to zero. Slabs and gases were relaxed in r²SCAN+rVV10. RPBE and rev-vdW-DF2 are single points on the r²SCAN+rVV10 structures and lattice, and of those only rev-vdW-DF2 has dispersion. The cell keeps the untreated lattice, so a modified layer can be strained. Energies have no zero-point, thermal or spin–orbit terms, and none is a barrier. Each slab's energy had a search for lower electronic states, spin-polarised ones included. Each gas is the lowest of a few shapes, in each functional's own lowest spin, which needn't be the measured ground state.", "starting_surface": "Ru₆₄, over 91.7 Å². The slab was cut from the bulk crystal, with 8 atomic layers. The lowest 2 are held at the bulk's places.", "search": "Basin hopping with short anneals, on the learned potentials PET-MAD-XS and PET-MAD-S (1.6), which have no spin, tried 13,975 structures, with the added atoms on the surface, in its bonds and beneath it. The lowest structures at a lower coverage (repeated at other sites) and with other added elements were also tried here, first on a learned potential. The surface's own atoms could move, but none was added or lost. A structure didn't count if a molecule had come off, if two like added atoms had bonded, if one lay among the held atoms, or if it stood over 6 Å above the starting top. DFT calculated 10 of them and relaxed 1, with PET-MAD-S choosing the optimiser's steps. The lowest in this cell needn't be the real surface's form, nor one that it can reach.", "known_errors": "This kind's check against measurements passed for structures, and missed for energies and levels. In r²SCAN+rVV10, 25 bond lengths of adatoms on metals, Si and Ge were off by a mean 1.3% (0.03 Å), and the commonest site was right in all 30 layers, though for I on Ni(100) the lowest structure was a rebuilt one, and not the measured overlayer. It overbound H, O, Cl and I on metals by a mean 12% of the bond to the free atom (0.41 eV in 14 cases, against a mark of 8%), and by 28% in the four with a halogen. On those 14, rev-vdW-DF2 erred by 12% and RPBE by 5%. They take the lowest calculated coverage, which can be below the measured one. In r²SCAN+rVV10, eight changes of a work function, ionisation energy or electron affinity were off by a mean 38% (0.51 eV, against a mark of 25%), and 11 of 12 measured signs were right. The largest error was 87% (2.6 eV), for O on diamond, where the search found a rebuilt layer that the real surface needn't have. Against nine measured enthalpies of reactions among main-group gases, the bare electronic energies were off by a mean 2% (0.16 eV) in r²SCAN+rVV10, 8% in RPBE, 5% in rev-vdW-DF2 and 2% in HSE06. Against four of tungsten's fluorides, which also lack spin–orbit coupling, r²SCAN+rVV10 overbound by a mean 7% (0.9 eV). Removal energies haven't been checked against measurements, and aren't etch rates. They can jump by several eV between coverages, with how well the hole heals. Of about 1,600 whose remaining atoms another calculation also reached, a fifth were over 10% lower with the rest in its lowest known form. RPBE's removal energies can be far below the others'. In one test each on Si, TiN and HfO₂, relaxing the slabs in RPBE at its own volume raised them by 1, 5 and 19% (up to 0.65 eV), which closed under a fifth of that difference. A second search, twice as hard and from another seed, ended over 0.05 eV a cell above or below the first in 3 of 78 plain overlayers, and in 33 of 76 rebuilt layers. Those 33 differed by a median 3% of the mean reaction energy (0.04 eV), and four by over 10%. On the same structures and one k-point, VASP differed from our DFT code by a mean 0.7% in both 173 reaction energies (0.01 eV) and 100 removal energies (0.03 eV).", "doubts": ["Some of these results are doubtful; see the notes after them."], "lowest_structure_in_r²SCAN+rVV10": "The added atoms lie on the surface, and break none of its back bonds.", "reaction_energies_eV (negative is downhill)": [{"reaction": "1/2 S₂(g) → S(surface)", "mean_from_the_starting_surface": {"r²SCAN+rVV10": -3.45, "RPBE": -2.69, "rev-vdW-DF2": -3.32}, "methods_on_its_sign": "they agree", "mean_from_6_to_8_in_the_cell": {"r²SCAN+rVV10": -3.19, "RPBE": -2.37, "rev-vdW-DF2": -3.09}}, {"reaction": "S(g) → S(surface)", "mean_from_the_starting_surface": {"r²SCAN+rVV10": -5.87, "RPBE": -5.03, "rev-vdW-DF2": -5.78}, "methods_on_its_sign": "they agree"}, {"reaction": "H₂S(g) → S(surface) + H₂(g)", "mean_from_the_starting_surface": {"r²SCAN+rVV10": -2.63, "RPBE": -1.92, "rev-vdW-DF2": -2.55}, "methods_on_its_sign": "they agree"}], "taking_off_an_atom": {"about": "The energy to take one atom of the surface into the gas, alone or with ligands from within 5 Å. PET-MAD-S ranked up to 12 unlike atoms that have enough within that reach, mostly with only their own and the nearest others, and DFT relaxed what the easiest of those left behind. That had no further search, so each value is an upper bound on its reaction's energy in this cell. A lone atom was taken from a modified site. Bonds and moves are net changes, since a like atom can drop into the hole. Only these products were tried.", "from_this_surface": [{"leaves_as": "Ru(g)", "its_unpaired_electrons_in_r²SCAN+rVV10": 4, "energy_eV": {"r²SCAN+rVV10": 8.88, "RPBE": 7.83, "rev-vdW-DF2": 9.2}, "methods_on_the_sign": "they agree", "bonds_cut": {"Ru–Ru": 8, "Ru–S": 2}, "atoms_tried": 2, "largest_move_of_the_rest_Å": 0.3, "doubts": ["Some of these results are doubtful; see the notes after them."], "notes_on_the_results": {"doubts": ["It's magnetic in r²SCAN+rVV10 (6.6 μB over all atoms) but hardly or not at all in RPBE, so that may be r²SCAN's known excess of magnetism."]}}], "from_the_starting_surface": [{"leaves_as": "Ru(g)", "its_unpaired_electrons_in_r²SCAN+rVV10": 4, "energy_eV": {"r²SCAN+rVV10": 7.91, "RPBE": 6.92, "rev-vdW-DF2": 8.22}, "methods_on_the_sign": "they agree", "bonds_cut": {"Ru–Ru": 8}, "atoms_tried": 3, "largest_move_of_the_rest_Å": 0.07, "doubts": ["Some of these results are doubtful; see the notes after them."], "notes_on_the_results": {"doubts": ["It's magnetic in r²SCAN+rVV10 (13.0 μB over all atoms) but hardly or not at all in RPBE, so that may be r²SCAN's known excess of magnetism.", "In r²SCAN+rVV10 the program warned of: unconfirmed state.", "In RPBE the program warned of: unconfirmed state.", "In rev-vdW-DF2 the program warned of: unconfirmed state."]}}]}, "the_modified_layer": {"about": "All in r²SCAN+rVV10, as means over each group. For the surface's own atoms, two numbers are the values before and after the modification. Bonds are judged by distance. A back bond joins two of the starting surface's atoms, other than H and terminal groups, and counts as broken once it's 25% longer or another atom has gone into it. ICOHP (more negative for a stronger covalent bond, and not a bond energy) and the bond order ICOBI come from our DFT code's own, still provisional projection, and compare only between bonds of the same elements. Bader's charges are left out where their basins are in doubt. Löwdin's depend on the projection, and show only trends.", "added_atoms": [{"atoms": "8 S, bonded to 3 Ru", "height_over_those_Å": 1.64, "Bader_charge_e": -0.41, "Löwdin_charge_e": -0.15, "S–Ru": {"length_Å": 2.312, "ICOHP_eV": -3.18, "ICOBI": 0.55}}], "lowest_and_highest_added_atom_over_the_starting_top_Å": [1.47, 1.47], "mean_distance_to_the_nearest_like_added_atom_Å": {"S": 3.21}, "the_surface's_atoms": [{"atoms": "8 Ru, bonded to 1 S of the added atoms", "rise_Å": -0.01, "Bader_charge_e": [-0.03, 0.14], "change_of_Löwdin_charge_e": 0.14, "back_bonds_an_atom": {"before": 10.0, "kept": 10.0}, "kept_back_bonds": {"to": "Ru", "length_Å": [2.642, 2.65], "ICOHP_eV": [-1.56, -1.49], "ICOBI": [0.337, 0.307]}}, {"atoms": "8 Ru, bonded to 2 S of the added atoms", "rise_Å": 0.09, "Bader_charge_e": [-0.04, 0.28], "change_of_Löwdin_charge_e": 0.16, "size_of_the_Hirshfeld_moment_μB": [0.75, 0.01], "back_bonds_an_atom": {"before": 8.0, "kept": 8.0}, "kept_back_bonds": {"to": "Ru", "length_Å": [2.627, 2.662], "ICOHP_eV": [-1.64, -1.4], "ICOBI": [0.386, 0.315]}}], "broken_back_bonds_in_the_cell": 0, "the_cell's_net_and_summed_absolute_moments_μB": {"before": [-0.0, 13.8], "after": [0.0, 6.4], "note": "5.9 of that last sum lies on the held atoms at the slab's back, and not in the modified layer."}}, "levels_eV": {"work_function_before_and_after": {"r²SCAN+rVV10": [4.86, 5.31], "RPBE": [4.57, 5.02], "rev-vdW-DF2": [5.01, 5.31]}, "its_change": {"r²SCAN+rVV10": 0.45, "RPBE": 0.46, "rev-vdW-DF2": 0.3}}, "other_structures": {"others_that_r²SCAN+rVV10_relaxed_to_within_0.01_to_0.2_eV_a_cell": 0}, "structure": {"about": "Relaxed in r²SCAN+rVV10, in Cartesian Å, and without its 32 deepest atoms.", "cell": [[10.788, 0.0, 0.0], [0.0, 8.504, 0.0], [0.0, 0.0, 27.0]], "added": ["S 6.74 4.44 11.11", "S 9.44 1.94 11.11", "S 9.44 6.19 11.11", "S 6.74 0.19 11.11", "S 1.35 0.19 11.11", "S 4.05 6.19 11.11", "S 4.05 1.94 11.11", "S 1.35 4.44 11.11"], "others": ["Ru 8.09 3.19 9.73", "Ru 8.09 7.44 9.73", "Ru 10.79 3.19 9.73", "Ru 10.79 7.44 9.73", "Ru 2.70 7.44 9.73", "Ru 2.70 3.19 9.73", "Ru 5.39 7.44 9.73", "Ru 5.39 3.19 9.73", "Ru 6.74 1.07 8.94", "Ru 6.74 5.32 8.94", "Ru 9.44 1.06 8.94", "Ru 9.44 5.31 8.94", "Ru 1.35 5.32 8.94", "Ru 1.35 1.07 8.94", "Ru 4.05 5.31 8.94", "Ru 4.05 1.06 8.94", "Ru 6.74 3.17 7.42", "Ru 6.74 7.42 7.42", "Ru 9.44 3.21 7.42", "Ru 9.44 7.46 7.42", "Ru 1.35 7.42 7.42", "Ru 1.35 3.17 7.42", "Ru 4.05 7.46 7.42", "Ru 4.05 3.21 7.42", "Ru 5.39 1.06 6.65", "Ru 5.39 5.31 6.65", "Ru 8.09 1.06 6.65", "Ru 8.09 5.31 6.65", "Ru 10.79 5.31 6.65", "Ru 10.79 1.06 6.65", "Ru 2.70 5.31 6.65", "Ru 2.70 1.06 6.65"]}, "notes_on_the_results": {"doubts": ["It's magnetic in r²SCAN+rVV10 (6.4 μB over all atoms) but hardly or not at all in RPBE, so that may be r²SCAN's known excess of magnetism.", "Of the starting surface: It's magnetic in r²SCAN+rVV10 (13.8 μB over all atoms) but hardly or not at all in RPBE, so that may be r²SCAN's known excess of magnetism."]}, "run_times": ["r²SCAN+rVV10 relaxation of the starting surface in our DFT code, with other functionals' single points (64 atoms): 5,924 s on 16 vCPUs (AMD EPYC).", "r²SCAN+rVV10 relaxations of a gas in our DFT code, with other functionals' single points, 5 runs (1 to 3 atoms): 29 to 671 s each on 8 vCPUs (AMD EPYC).", "relaxations with the treatment undone, on the learned potential PET-MAD-S (1.6): 17 s on 32 vCPUs (AMD EPYC).", "r²SCAN+rVV10 relaxations of the surfaces that products leave behind, in our DFT code, with other functionals' single points, 2 runs (63 to 71 atoms): 2,002 to 4,162 s each on 32 vCPUs (AMD EPYC).", "basin hopping on the learned potentials PET-MAD-XS and PET-MAD-S (1.6), 2 runs (72 atoms): 788 to 1,117 s each on 16 vCPUs (AMD EPYC, Intel Xeon).", "r²SCAN+rVV10 relaxations of a coverage's candidates in our DFT code, with other functionals' single points (72 atoms): 4,711 s on 32 vCPUs (Intel Xeon).", "relaxations with a learned potential, and not DFT, 2 runs (72 atoms): 1 s each on one shared H100."]}